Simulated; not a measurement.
{"material": "amorphous Mg₀.₉Zr₀.₁O₁.₁ on GaN", "family": "amorphous insulators on GaN and silicon carbide", "design": {"channel": "GaN", "host": "Mg", "guest": "Zr", "share": 0.1, "nitrogen": 0}, "what": "one cell of amorphous Mg₀.₉Zr₀.₁O₁.₁", "formula": "Mg54Zr6O66", "method": "Quenched from the melt with the learned potential PET-MAD, which also gave the vibrations, and relaxed with its cell in r²SCAN (our DFT code). The gap with vibrations is from one snapshot, so its difference from the gap at rest is noisy. A gap is at Γ. It passes over one filled level for every 20 anions, and up to as many empty ones that are spread over fewer than ten atoms. The optical permittivity is from r²SCAN in VASP.", "check_against_measurements": {"summary": "Barriers for holes were compared with 18 photoemission values from three groups, mostly of simple oxides on GaN. A change of insulator within one group's values was 0.63 eV off, against 1.03 eV for predicting no change, but among the metal oxides alone it was hardly better than predicting no change. Barriers for electrons failed the same check (1.6 eV off, no better than no change), and oxynitrides, the interface's own dipole and the other properties are unchecked.", "properties": {"barrier for holes": {"bar": "missed, with an error in a change of 0.63 eV, where 0.5 was allowed and predicting no change gives 1.03", "least_change_taken_as_resolved": "0.65 eV"}}, "failed": {"barrier for electrons": "an error in a change of 1.63 eV, against a bar of 0.50 and 1.60 for predicting no change"}}, "caveats": ["The hybrid's gaps of these glasses can miss those of real films by about 2 eV either way. Silica's is 9.9 eV against a measured 8.9 (Afanas'ev and Stesmans, 2000), and MgO's barriers on GaN are 2.3 eV for holes and 0.1 for electrons, against a measured 1.2 and 2.8 (Supardan and colleagues, 2019)."], "caution": "Some of these results are doubtful; see the notes after them.", "quench_ps": 14.1, "partly_crystallised": false, "density_g_cm3": 3.239, "optical_permittivity_zz": 3.053, "gap_ev": {"r2scan": 3.688, "hse06": 4.649, "dielectric_dependent_pbe0": 6.102, "dielectric_dependent_pbe0_with_vibrations": 5.76}, "cations": {"Mg": {"anions_around": 4.667, "median_bond_angstrom": 2.026}, "Zr": {"anions_around": 5.833, "median_bond_angstrom": 2.109}}, "largest_force_left_ev_angstrom": 0.071, "structure_from_learned_potential": {"lattice_angstrom": [[11.429, 0.0, 0.0], [0.0, 11.429, 0.0], [0.0, 0.0, 11.429]], "sites_fractional": [["Mg", 0.847, 0.4388, 0.8633], ["O", 0.396, 0.7654, 0.4719], ["O", 0.1262, 0.6875, 0.9281], ["O", 0.2249, 0.8944, 0.6342], ["O", 0.2243, 0.4256, 0.8207], ["O", 0.954, 0.3436, 0.9756], ["O", 0.0342, 0.7661, 0.2008], ["Mg", 0.1544, 0.6268, 0.2044], ["O", 0.4837, 0.4037, 0.7602], ["Mg", 0.5249, 0.2693, 0.2937], ["O", 0.4562, 0.4274, 0.2839], ["O", 0.7022, 0.3788, 0.9482], ["O", 0.2616, 0.6074, 0.3387], ["O", 0.3468, 0.1143, 0.7352], ["Mg", 0.4623, 0.6692, 0.0364], ["O", 0.2159, 0.928, 0.8545], ["Mg", 0.5157, 0.6446, 0.5133], ["Mg", 0.1789, 0.0404, 0.9911], ["Mg", 0.2719, 0.7762, 0.9773], ["Mg", 0.1417, 0.5069, 0.6926], ["O", 0.0276, 0.0089, 0.3216], ["Mg", 0.8379, 0.2674, 0.3586], ["Mg", 0.7806, 0.5601, 0.4389], ["Mg", 0.465, 0.0132, 0.3561], ["Mg", 0.3602, 0.9499, 0.1265], ["Mg", 0.8704, 0.155, 0.713], ["Mg", 0.5866, 0.5558, 0.2391], ["Mg", 0.4831, 0.8584, 0.5935], ["O", 0.1381, 0.8169, 0.4169], ["Mg", 0.3602, 0.4795, 0.1477], ["Mg", 0.1824, 0.768, 0.7471], ["Mg", 0.6795, 0.1027, 0.2036], ["Mg", 0.3267, 0.4596, 0.3988], ["O", 0.9756, 0.2809, 0.2544], ["Mg", 0.0474, 0.8294, 0.0337], ["Mg", 0.6304, 0.3098, 0.7972], ["Mg", 0.7194, 0.6518, 0.7163], ["O", 0.8637, 0.4152, 0.4299], ["O", 0.7656, 0.8206, 0.7329], ["O", 0.0003, 0.0303, 0.6962], ["Mg", 0.2576, 0.2546, 0.0392], ["O", 0.3009, 0.6429, 0.104], ["Mg", 0.678, 0.0285, 0.8305], ["O", 0.5816, 0.9586, 0.232], ["Mg", 0.5587, 0.3647, 0.0369], ["O", 0.4314, 0.8555, 0.9984], ["Mg", 0.2427, 0.6826, 0.4959], ["O", 0.8122, 0.5579, 0.6081], ["O", 0.2047, 0.8887, 0.089], ["O", 0.5372, 0.2242, 0.5741], ["Mg", 0.2351, 0.5475, 0.9492], ["Mg", 0.4936, 0.1589, 0.9995], ["O", 0.8221, 0.1212, 0.8729], ["Mg", 0.1553, 0.289, 0.5505], ["Mg", 0.3668, 0.1654, 0.5281], ["O", 0.0214, 0.5241, 0.2213], ["O", 0.0352, 0.2761, 0.6767], ["O", 0.8105, 0.8307, 0.2688], ["Zr", 0.342, 0.2901, 0.8004], ["Mg", 0.2346, 0.2075, 0.3105], ["O", 0.8963, 0.9184, 0.5134], ["Zr", 0.6512, 0.8013, 0.3217], ["Mg", 0.036, 0.4355, 0.3672], ["Mg", 0.0378, 0.3917, 0.1192], ["O", 0.3947, 0.1728, 0.3501], ["O", 0.4187, 0.5139, 0.5325], ["O", 0.7871, 0.3267, 0.7241], ["Zr", 0.9987, 0.1168, 0.1865], ["Mg", 0.3868, 0.9828, 0.8672], ["Mg", 0.5183, 0.0837, 0.6792], ["Mg", 0.813, 0.2429, 0.994], ["O", 0.5243, 0.5184, 0.0796], ["O", 0.8285, 0.1254, 0.1261], ["O", 0.3518, 0.0776, 0.0157], ["Zr", 0.9064, 0.389, 0.6083], ["Mg", 0.9737, 0.6533, 0.8483], ["O", 0.19, 0.348, 0.3907], ["O", 0.5077, 0.9227, 0.757], ["Mg", 0.6927, 0.567, 0.0126], ["O", 0.1708, 0.1637, 0.158], ["Mg", 0.9333, 0.8746, 0.7422], ["O", 0.4272, 0.0056, 0.5241], ["O", 0.7475, 0.5835, 0.1767], ["Mg", 0.16, 0.8897, 0.2523], ["Zr", 0.1796, 0.0397, 0.71], ["O", 0.5453, 0.6805, 0.6805], ["O", 0.7044, 0.0641, 0.6568], ["Mg", 0.9962, 0.066, 0.5133], ["O", 0.9121, 0.6688, 0.4113], ["Mg", 0.4703, 0.3732, 0.5945], ["O", 0.3093, 0.3098, 0.6169], ["O", 0.185, 0.1964, 0.8858], ["Mg", 0.5884, 0.8587, 0.0717], ["O", 0.0184, 0.0129, 0.0453], ["O", 0.6801, 0.1971, 0.3517], ["Mg", 0.2751, 0.921, 0.4744], ["Zr", 0.9602, 0.8341, 0.3771], ["O", 0.614, 0.7165, 0.9626], ["O", 0.5576, 0.1569, 0.8421], ["O", 0.3284, 0.9182, 0.2938], ["O", 0.0572, 0.4865, 0.5423], ["O", 0.6341, 0.629, 0.3931], ["O", 0.8739, 0.199, 0.5219], ["O", 0.2096, 0.4181, 0.0811], ["Mg", 0.3999, 0.5724, 0.7204], ["Mg", 0.7434, 0.9121, 0.5915], ["O", 0.4071, 0.3091, 0.9731], ["Mg", 0.5088, 0.7669, 0.8321], ["Mg", 0.3722, 0.7388, 0.2979], ["O", 0.2454, 0.6343, 0.6597], ["Mg", 0.9649, 0.6375, 0.575], ["O", 0.8032, 0.6081, 0.8767], ["O", 0.018, 0.734, 0.7007], ["O", 0.5775, 0.2213, 0.131], ["Mg", 0.8605, 0.9994, 0.9863], ["O", 0.1778, 0.1114, 0.5242], ["O", 0.5238, 0.7317, 0.2081], ["Mg", 0.7612, 0.7867, 0.907], ["O", 0.9879, 0.4841, 0.7721], ["Mg", 0.0705, 0.3255, 0.8446], ["Mg", 0.8992, 0.6436, 0.2207], ["O", 0.6256, 0.8612, 0.4817], ["O", 0.6999, 0.94, 0.9779], ["Mg", 0.6925, 0.1738, 0.5244], ["O", 0.9231, 0.8362, 0.9172], ["O", 0.3722, 0.6585, 0.8755]]}, "structure_after_r2scan": {"lattice_angstrom": [[11.404, -0.043, 0.01], [-0.043, 11.551, -0.023], [0.01, -0.023, 11.346]], "sites_fractional": [["Mg", 0.8454, 0.4412, 0.8668], ["O", 0.3953, 0.7609, 0.4676], ["O", 0.1275, 0.6886, 0.927], ["O", 0.2223, 0.8874, 0.6271], ["O", 0.2248, 0.4287, 0.8201], ["O", 0.9523, 0.3468, 0.9785], ["O", 0.032, 0.7663, 0.1961], ["Mg", 0.15, 0.6304, 0.2078], ["O", 0.4831, 0.4014, 0.7623], ["Mg", 0.5253, 0.268, 0.2966], ["O", 0.4595, 0.4251, 0.2889], ["O", 0.6986, 0.3812, 0.9519], ["O", 0.2682, 0.5933, 0.3337], ["O", 0.3446, 0.1137, 0.7348], ["Mg", 0.462, 0.6726, 0.0382], ["O", 0.2168, 0.9282, 0.8513], ["Mg", 0.513, 0.641, 0.5119], ["Mg", 0.1813, 0.0458, 0.99], ["Mg", 0.2721, 0.779, 0.9775], ["Mg", 0.1401, 0.5086, 0.6931], ["O", 0.0303, 0.0066, 0.3196], ["Mg", 0.8381, 0.2662, 0.3592], ["Mg", 0.7805, 0.5599, 0.4374], ["Mg", 0.4656, 0.0142, 0.3559], ["Mg", 0.3622, 0.951, 0.1247], ["Mg", 0.8766, 0.157, 0.7122], ["Mg", 0.5876, 0.5572, 0.2404], ["Mg", 0.4844, 0.856, 0.5922], ["O", 0.1416, 0.8055, 0.4072], ["Mg", 0.3529, 0.4958, 0.1675], ["Mg", 0.1825, 0.7647, 0.7449], ["Mg", 0.6787, 0.1042, 0.2035], ["Mg", 0.3271, 0.4491, 0.4058], ["O", 0.9764, 0.2808, 0.2552], ["Mg", 0.0486, 0.8332, 0.0308], ["Mg", 0.6287, 0.3096, 0.8013], ["Mg", 0.7182, 0.653, 0.7152], ["O", 0.8602, 0.4136, 0.4314], ["O", 0.7675, 0.8185, 0.7295], ["O", 0.0034, 0.0292, 0.6947], ["Mg", 0.2583, 0.2638, 0.0452], ["O", 0.3008, 0.6576, 0.1131], ["Mg", 0.6823, 0.0332, 0.8309], ["O", 0.5819, 0.9597, 0.2306], ["Mg", 0.5524, 0.3687, 0.0435], ["O", 0.4328, 0.8562, 0.9966], ["Mg", 0.2438, 0.6735, 0.4915], ["O", 0.8108, 0.5589, 0.6082], ["O", 0.2049, 0.8938, 0.0861], ["O", 0.5372, 0.2206, 0.5735], ["Mg", 0.238, 0.5501, 0.9495], ["Mg", 0.4941, 0.1613, 0.999], ["O", 0.8257, 0.1258, 0.8733], ["Mg", 0.153, 0.2849, 0.5532], ["Mg", 0.3664, 0.1611, 0.5296], ["O", 0.0197, 0.5247, 0.2235], ["O", 0.0318, 0.28, 0.6789], ["O", 0.8098, 0.827, 0.2667], ["Zr", 0.3368, 0.2899, 0.8016], ["Mg", 0.2304, 0.1999, 0.3193], ["O", 0.8982, 0.9154, 0.511], ["Zr", 0.6495, 0.8035, 0.3221], ["Mg", 0.0353, 0.4331, 0.3679], ["Mg", 0.0381, 0.3926, 0.1222], ["O", 0.3938, 0.1708, 0.3507], ["O", 0.4197, 0.5093, 0.537], ["O", 0.7846, 0.3291, 0.7245], ["Zr", 0.9998, 0.1178, 0.1867], ["Mg", 0.3883, 0.9837, 0.867], ["Mg", 0.5189, 0.0814, 0.6793], ["Mg", 0.8117, 0.2452, 0.997], ["O", 0.5171, 0.5223, 0.0829], ["O", 0.829, 0.1261, 0.1273], ["O", 0.3545, 0.0767, 0.0149], ["Zr", 0.904, 0.3922, 0.6104], ["Mg", 0.9733, 0.6546, 0.8479], ["O", 0.1871, 0.3438, 0.3932], ["O", 0.5054, 0.9214, 0.7551], ["Mg", 0.689, 0.5681, 0.011], ["O", 0.1715, 0.1682, 0.16], ["Mg", 0.9355, 0.8735, 0.7388], ["O", 0.425, 0.0018, 0.5238], ["O", 0.747, 0.5786, 0.1744], ["Mg", 0.1603, 0.8912, 0.249], ["Zr", 0.1826, 0.0313, 0.7024], ["O", 0.544, 0.6812, 0.6796], ["O", 0.7061, 0.0624, 0.6566], ["Mg", 0.9946, 0.0634, 0.5102], ["O", 0.9122, 0.6681, 0.4089], ["Mg", 0.4721, 0.3687, 0.5965], ["O", 0.3091, 0.3063, 0.6161], ["O", 0.1859, 0.2052, 0.8918], ["Mg", 0.5904, 0.861, 0.0699], ["O", 0.0201, 0.0166, 0.0445], ["O", 0.6799, 0.1958, 0.3529], ["Mg", 0.2809, 0.9073, 0.4686], ["Zr", 0.9609, 0.8311, 0.373], ["O", 0.6147, 0.7181, 0.9622], ["O", 0.5606, 0.1545, 0.8425], ["O", 0.33, 0.9166, 0.2923], ["O", 0.0557, 0.4895, 0.5417], ["O", 0.6355, 0.6324, 0.394], ["O", 0.8753, 0.196, 0.5209], ["O", 0.2119, 0.4272, 0.084], ["Mg", 0.4002, 0.5693, 0.7211], ["Mg", 0.7449, 0.9126, 0.5906], ["O", 0.4078, 0.3068, 0.9714], ["Mg", 0.5075, 0.7681, 0.8322], ["Mg", 0.3692, 0.7367, 0.2891], ["O", 0.2466, 0.6327, 0.6584], ["Mg", 0.9637, 0.6379, 0.5734], ["O", 0.8027, 0.6094, 0.8772], ["O", 0.0182, 0.733, 0.6994], ["O", 0.5779, 0.2232, 0.132], ["Mg", 0.8626, 0.0025, 0.9848], ["O", 0.1765, 0.1119, 0.5209], ["O", 0.5255, 0.7326, 0.2075], ["Mg", 0.7624, 0.7888, 0.9052], ["O", 0.9866, 0.4863, 0.7741], ["Mg", 0.0693, 0.3292, 0.847], ["Mg", 0.8969, 0.6419, 0.2181], ["O", 0.6247, 0.8658, 0.481], ["O", 0.7024, 0.9407, 0.9748], ["Mg", 0.6939, 0.172, 0.5258], ["O", 0.9245, 0.8385, 0.915], ["O", 0.3721, 0.6578, 0.8777]]}, "notes_on_the_results": {"known_limit": "Against 12 measured cases on GaN and SiC, ten of this method's conduction edges were within about 0.8 eV, as often high as low. MgO's was about 3 eV too low, and that of an oxide of Al and Ti 1.5 eV too high. So a change in the barrier for electrons between insulators was no better than predicting none. "}, "run_times": ["r²SCAN and HSE06 on the channel's crystal in our DFT code (4 atoms): 11 s on 16 vCPUs (Intel Xeon).", "melt, quench and vibrations of the glass with PET-MAD, 6 runs (126 atoms): 2,578 to 4,205 s each on 4 vCPUs (AMD EPYC).", "r²SCAN relaxation of the glass in our DFT code, 6 runs (126 atoms): 123 to 286 s each on 16 vCPUs (AMD EPYC, Intel Xeon).", "levels of the glass in our DFT code, once with HSE06 and twice with dielectric-dependent PBE0, 6 runs (126 atoms): 261 to 493 s each on 16 vCPUs (AMD EPYC, Intel Xeon).", "melt and quench of the insulator on the channel with PET-MAD, 10 runs (309 atoms): 656 to 2,482 s each on 16 vCPUs (AMD EPYC, Intel Xeon).", "r²SCAN relaxation of the stack in our DFT code, 10 runs (399 atoms): 329 to 1,245 s each on 16 vCPUs (AMD EPYC, Intel Xeon)."]}